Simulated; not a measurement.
{"formula": "PdPt2Cu", "space_group": "R-3m", "property": "Bader charges", "method": {"name": "r²SCAN, with Bader's analysis of the density", "program": "our DFT code", "known_error": "In our tests on over 100 crystals, our DFT code's and VASP's mean charges of an element differed by 0.01 e in the median, and by about 0.3 e at most, in perchlorates, where our DFT code's match a calculation with all the electrons."}, "notes": ["A Bader charge is not an oxidation state: in a salt it's usually smaller, and in an alloy it also counts how the atoms share the space.", "Our own script averages the atoms' charges, and gives any maximum of the density on a bond between two like atoms of a non-metal or metalloid to those atoms.", "Electrons between the atoms, as in an electride, count as an atom's unless the density has a maximum there.", "The values leave out spin–orbit coupling."], "caution": "The crystal's structure or ground state is in some doubt; see the notes after the results.", "values": {"mean_charges_e": {"Pd": 0.09, "Pt": -0.23, "Cu": 0.37}, "mean_basin_volumes_Å3": {"Pd": 14.3, "Pt": 16.2, "Cu": 10.7}}, "structure": {"cell": {"a": 2.734, "c": 26.634}, "sites": [["Pd", "3a", 0, 0, 0], ["Pt", "6c", 0, 0, 0.2455], ["Cu", "3b", 0, 0, 0.5]], "relaxed_in": "r²SCAN", "starting_structure": "a calculated one from the Alexandria database"}, "ground_state": {"method": "r²SCAN", "program": "our DFT code", "energy_above_hull_meV_per_atom": 9, "magnetic_order": "ferromagnetic"}, "notes_on_the_results": {"notes": ["The remaining notes are on the crystal's structure and ground state.", "Another structure of this formula, one built by analogy with a form of LiPdPt₂, in space group Imma, lies 9 meV per atom below the crystal.", "DFT often gives a metal weak moments that the real one lacks, so this one's may not be real."]}, "run_times": {"this_property": ["Our DFT code, r²SCAN single point with Bader charges (4 atoms, 3,456 k-points, spin-polarised): 60 s on 4 vCPUs (AMD EPYC)."]}}